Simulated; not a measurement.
{"formula": "C12H9MnO3S", "space_group": "P2_1/m", "property": "relaxed structure and formation energy", "method": {"name": "r²SCAN+rVV10", "program": "dft", "known_error": "On molecular and organic crystals with hydrogen in our tests, none with a Hubbard U, it put 14 formation energies 0.1 eV per atom below their measured enthalpies, and made volumes 5% too small, on average. Its competing phases and elements may have used any of our builds. Put on one zero, their energies agreed within 0.13 meV per atom in nine of ten, but about one magnetic run in fifty ended in another state."}, "notes": ["The hull is built from a list of measured and predicted phases of these elements, in the same method. Most of those were relaxed by a learned potential and then loosely by DFT, which in a few left the potential's cell as it was.", "In our tests the cohesive energies of 22 transition metals missed by 0.4 eV per atom on average, and a compound carries its elements' errors in proportion.", "The formation energy leaves out zero-point energy, which matters with so much hydrogen.", "The cohesive energy is relative to free atoms, and not to free molecules.", "An organic compound can lie far above the hull and still keep, since its bonds change only over high barriers.", "The groups are judged by their atoms' distances, and leave out bonds to metals.", "A label such as H1 counts that element's sites, in the structure's order.", "Our list of phases has no other structure of this formula, so none was compared."], "caution": "Some of these results are doubtful; see the notes after them.", "structure": {"cell": {"a": 6.287, "b": 9.016, "c": 9.808, "beta": 96.66}, "sites": [["Mn", "2e", 0.0292, 0.25, 0.3818], ["H", "2e", 0.3655, 0.25, 0.5983], ["H", "4f", 0.1194, 0.6025, 0.1162], ["H", "4f", 0.2771, 0.5655, 0.982], ["H", "4f", 0.3232, 0.0075, 0.439], ["H", "4f", 0.4, 0.6114, 0.148], ["C", "2e", 0.3402, 0.25, 0.4875], ["C", "2e", 0.9187, 0.25, 0.5381], ["C", "4f", 0.138, 0.6004, 0.6828], ["C", "4f", 0.2675, 0.5507, 0.0914], ["C", "4f", 0.276, 0.1083, 0.1313], ["C", "4f", 0.2961, 0.1695, 0.2625], ["C", "4f", 0.3133, 0.1207, 0.4036], ["O", "2e", 0.8462, 0.25, 0.6414], ["O", "4f", 0.2392, 0.4995, 0.7241], ["S", "2e", 0.2618, 0.25, 0.0153]], "relaxed_in": "r²SCAN+rVV10", "before_relaxation": {"source": "a measured one from the Crystallography Open Database", "space_group": "P2_1/m", "cell": {"a": 6.445, "b": 9.087, "c": 9.965, "beta": 96.79}, "sites": [["Mn", "2e", 0.0356, 0.25, 0.3771], ["H", "2e", 0.3661, 0.25, 0.5803], ["H", "4f", 0.1375, 0.5917, 0.1209], ["H", "4f", 0.2668, 0.5574, 0.997], ["H", "4f", 0.3105, 0.0233, 0.4337], ["H", "4f", 0.3872, 0.6007, 0.1413], ["C", "2e", 0.338, 0.25, 0.4846], ["C", "2e", 0.9217, 0.25, 0.5312], ["C", "4f", 0.1327, 0.601, 0.688], ["C", "4f", 0.2663, 0.5485, 0.0949], ["C", "4f", 0.2772, 0.1089, 0.1337], ["C", "4f", 0.2962, 0.1703, 0.2633], ["C", "4f", 0.3141, 0.1221, 0.4028], ["O", "2e", 0.8463, 0.25, 0.6307], ["O", "4f", 0.2358, 0.5027, 0.7279], ["S", "2e", 0.2591, 0.25, 0.0179]]}}, "values": {"formation_energy_eV_per_atom": -0.203, "energy_above_hull_meV_per_atom": 289, "cohesive_energy_eV_per_atom": 5.15, "band_gap_eV": 1.92, "gap_is_direct": true, "least_direct_gap_eV": 1.92, "density_g_per_cm3": 1.73, "volume_Å3_per_atom": 10.62, "magnetic_order": "none", "covalent_groups_of_non_metals_per_formula_unit": {"C9H9S": 1, "CO": 3}, "dimensions_of_bonding": 0, "is_polar": false, "nearest_neighbours_Å": {"H–C": 1.08, "C–O": 1.16, "C–C": 1.39, "C–S": 1.71, "Mn–C": 1.75}, "neighbours": {"Mn": "8 C (3 at 1.75 to 1.78 and 5 at 2.10 to 2.27 Å)", "H1, H2, H3, H4 and H5": "1 C at 1.08 to 1.09 Å", "C1 and C7": "1 H at 1.08 Å, 2 C at 1.43 to 1.44 Å (C–C–C 107 to 110°) and 1 Mn at 2.10 to 2.12 Å", "C2 and C3": "1 O at 1.16 Å and 1 Mn at 1.75 to 1.78 Å (O–C–Mn 177 to 180°)", "C4": "3 H at 1.09 Å and 1 C at 1.49 Å", "C5": "2 C at 1.39 and 1.49 Å (129° apart) and 1 S at 1.71 Å", "C6": "3 C (1 at 1.39, 1 at 1.44 and 1 at 1.45 Å) and 1 Mn at 2.27 Å", "O1 and O2": "1 C at 1.16 Å", "S": "2 C at 1.71 Å (97° apart)"}, "lowest_mixture_of_other_formulas": [{"formula": "C", "share_of_atoms": 0.433}, {"formula": "H2O", "space_group": "R-3", "share_of_atoms": 0.346, "formation_energy_eV_per_atom": -1.067, "structure_is_from": "the Materials Project"}, {"formula": "CH4", "space_group": "I-43m", "share_of_atoms": 0.144, "formation_energy_eV_per_atom": -0.258, "structure_is_from": "the Materials Project"}, {"formula": "MnS", "space_group": "F-43m", "share_of_atoms": 0.077, "formation_energy_eV_per_atom": -1.103, "structure_is_from": "the Materials Project"}], "energy_above_that_mixture_meV_per_atom": 289}, "measured": ["Measured at 90 K: a = 6.445 Å, b = 9.087 Å, c = 9.965 Å and β = 96.79° (Journal of the American Chemical Society, 2005; COD 4100555). The relaxed volume is 4.7% smaller. In the measured cell, the relaxed fractional coordinates put every atom but H within 0.11 Å of its measured place, and every H within 0.19 Å. A measured place of H is often rough, above all where it was found with X-rays, which hardly see H and put it too near the atom that it is bonded to."], "notes_on_the_results": {"notes": ["DFT reaches this structure both by itself and after a learned potential has taken the relaxation's first steps. No distortion of lower symmetry was looked for, except any that an order of spins or orbitals brings, so the crystal may be unstable against one.", "The strongest bonds, judged by their lengths, form separate MnH₉C₁₂O₃S groups, and the shortest contact between those is H–H at 2.40 Å. Between atoms other than H it is C–O at 3.29 Å.", "The formation energy is relative to antiferromagnetic δ-Mn (lower in r²SCAN+rVV10 than its usual form), H₂ molecules, graphite, O₂ molecules and orthorhombic S₈.", "The MnS in the mixture lies 13 meV per atom below its usual form, which is in space group Fm-3m (COD 9008675).", "No moments survive from a start with parallel spins.", "The band gap is direct, at the zone-boundary point k = (0, 0, 0.5). Here k is in the reciprocal axes of the conventional cell.", "In our tests on crystals of molecules, so narrow a gap in r²SCAN+rVV10 was typically 25 to 40% narrower than HSE06's."]}, "run_times": {"relaxation_and_ground_state": ["The learned potential PET-OMat, first guess at the structure, which DFT may not use (52 atoms): 18 s on 4 vCPUs (AMD EPYC).", "r²SCAN+rVV10 single point, 2 runs (52 atoms, 16 k-points, spin-polarised): 14 to 38 s each on 16 vCPUs (Intel Xeon).", "r²SCAN+rVV10 relaxation, 5 runs (52 atoms): from 9 s (24 k-points, 2 steps) to 39 s (16 k-points, 15 steps) on 16 vCPUs (AMD EPYC), summing to 1.7 min.", "r²SCAN+rVV10 single point with band energies, 2 runs (52 atoms, 24 k-points): 7 s (bands at 5 k-points) and 16 s (bands at 57 k-points) on 16 vCPUs (AMD EPYC).", "Together these used 48 vCPU-minutes."]}}